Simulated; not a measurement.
{"formula": "Y3Cu8Al3", "space_group": "Immm", "property": "electric field gradients and quadrupole couplings", "method": {"name": "r²SCAN", "program": "dft", "known_error": "In our tests on 74 crystals, 83 quadrupole couplings of various elements lay typically 10% from the measured ones, and within 25% four times in five, though small ones can be far off."}, "notes": ["The gradients are for atoms at rest. Vzz is the tensor's principal value of largest size. A coupling is the size of eQVzz/h, for the isotope's tabulated quadrupole moment Q (Stone, IAEA, INDC(NDS)-0833, 2021). A site's number counts its element's sites in the structure's order."], "caution": "Some of these results are doubtful; see the notes after them.", "structure": {"cell": {"a": 4.166, "b": 8.743, "c": 12.513}, "sites": [["Y", "2a", 0, 0, 0], ["Y", "4i", 0, 0, 0.2946], ["Cu", "8l", 0, 0.2844, 0.1288], ["Cu", "8l", 0, 0.3548, 0.3316], ["Al", "2d", 0.5, 0, 0.5], ["Al", "4h", 0, 0.2091, 0.5]], "relaxed_in": "r²SCAN", "starting_structure": "a calculated one from the Alexandria database"}, "values": {"sites": {"Y1": {"Vzz_1e21_V_per_m2": 2.8, "asymmetry": 0.22}, "Y2": {"Vzz_1e21_V_per_m2": -3.01, "asymmetry": 0.7}, "Cu1": {"Vzz_1e21_V_per_m2": 3.25, "asymmetry": 0.91, "Vzz_axis": "at 74° to its shortest bond (to Cu)", "isotope": "63Cu", "quadrupole_coupling_size_MHz": 17.3, "highest_NQR_line_MHz": 9.75}, "Cu2": {"Vzz_1e21_V_per_m2": -3.07, "asymmetry": 0.58, "Vzz_axis": "at 41° to its shortest bond (to Al)", "isotope": "63Cu", "quadrupole_coupling_size_MHz": 16.3, "highest_NQR_line_MHz": 8.6}, "Al1": {"Vzz_1e21_V_per_m2": -1.93, "asymmetry": 0.49, "isotope": "27Al", "quadrupole_coupling_size_MHz": 6.83, "highest_NQR_line_MHz": 1.96}, "Al2": {"Vzz_1e21_V_per_m2": -2.38, "asymmetry": 0.78, "isotope": "27Al", "quadrupole_coupling_size_MHz": 8.42, "highest_NQR_line_MHz": 2.31}}}, "ground_state": {"method": "r²SCAN", "program": "dft", "energy_above_hull_meV_per_atom": 61, "magnetic_order": "none"}, "notes_on_the_results": {"notes": ["By Löwdin's projections, Cu1's d orbitals hold 9.72 electrons, and dxy + dx²−y² − (dxz + dyz)/2 − dz² is −0.01, with z along the axis of Vzz; Cu2's d orbitals hold 9.72 electrons, and dxy + dx²−y² − (dxz + dyz)/2 − dz² is 0.00, with z along the axis of Vzz. These counts move charge from anions to cations, so they compare only between sites with like neighbours, and to about 0.03 electron. A positive imbalance makes Vzz more positive, but uneven p orbitals, which aren't counted, often outweigh it.", "At Y1, Y2, Al1 and Al2, a coarser mesh of k-points may change the gradient by up to a quarter, or by 0.04 × 10²¹ V/m² where it is small.", "Where the asymmetry is near 1, Vzz's sign and axis say little."]}, "run_times": {"this_property": ["r²SCAN single point with electric field gradients, 2 runs (14 atoms): 17 s (400 k-points) and 44 s (864 k-points) on 16 vCPUs (Intel Xeon).", "r²SCAN single point (14 atoms, 400 k-points): 34 s on 16 vCPUs (Intel Xeon).", "Together these used 25 vCPU-minutes."]}}